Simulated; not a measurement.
{"formula": "Rb2LiCrBr6", "space_group": "P-3m1", "property": "electric field gradients and quadrupole couplings", "method": {"name": "r²SCAN+U+rVV10 (U = 1 eV on Cr)", "program": "dft", "known_error": "In our tests on 74 crystals, none a known magnet or with a U, 83 quadrupole couplings lay typically 10% from the measured ones, but small ones can be far off, and in four salts with nearly degenerate d orbitals Fe's Mössbauer splittings were mostly 1.6 to 3 times too large."}, "notes": ["The gradients are for atoms at rest. Vzz is the tensor's principal value of largest size. A coupling is the size of eQVzz/h, for the isotope's tabulated quadrupole moment Q (Stone, IAEA, INDC(NDS)-0833, 2021).", "The gradients are those of the magnetic state, whose order, uneven filling of the orbitals or slight distortion can give a site a gradient or an asymmetry that the structure's symmetry forbids. Where it makes a site's atoms differ, the largest is given. An NQR line leaves out the hyperfine field of that order, which would split it.", "The remaining notes are on the crystal's structure and ground state.", "In our tests on five chlorides and bromides, the gap in r²SCAN with a U was up to 1.5 eV too narrow.", "r²SCAN+U+rVV10 can choose the wrong magnetic order, or give one to a crystal that really has none."], "values": {"sites": {"Rb": {"Vzz_1e21_V_per_m2": 1.82, "asymmetry": 0.0, "isotope": "87Rb", "quadrupole_coupling_size_MHz": 5.87, "highest_NQR_line_MHz": 2.94}, "Li": {"Vzz_1e21_V_per_m2": 0.027, "asymmetry": 0.0, "isotope": "7Li", "quadrupole_coupling_size_MHz": 0.026, "highest_NQR_line_MHz": 0.013}, "Cr": {"Vzz_1e21_V_per_m2": -0.021, "asymmetry": 0.2, "isotope": "53Cr", "quadrupole_coupling_size_MHz": 0.075, "highest_NQR_line_MHz": 0.038}, "Br": {"Vzz_1e21_V_per_m2": 24.1, "asymmetry": 0.18, "Vzz_axis": "towards a neighbouring Cr", "isotope": "79Br", "quadrupole_coupling_size_MHz": 180, "highest_NQR_line_MHz": 90.2}}}, "structure": {"cell": {"a": 7.294, "c": 6.29}, "sites": [["Rb", "2d", "1/3", "2/3", 0.2646], ["Li", "1a", 0, 0, 0], ["Cr", "1b", 0, 0, 0.5], ["Br", "6i", 0.1626, 0.8374, 0.733]], "relaxed_in": "r²SCAN+U+rVV10 (U = 1 eV on Cr)", "starting_structure": "a calculated one, made by putting other elements into a structure from the Materials Project or the Crystallography Open Database and relaxing it with the learned potential PET-OMat"}, "ground_state": {"method": "r²SCAN+U+rVV10", "program": "dft", "energy_above_hull_meV_per_atom": 0, "magnetic_order": "antiferromagnetic"}, "notes_on_the_results": {"notes": ["By Löwdin's projections, Br's p orbital along the axis of Vzz holds 1.71 electrons, and the two across it 1.93 each on average. These counts move charge from anions to cations, so they compare only between sites with like neighbours, and to about 0.03 electron. In our tests such counts followed large changes of a gradient, but not always those of about 10%."]}, "run_times": {"this_property": ["r²SCAN+U+rVV10 single point with electric field gradients (20 atoms, 108 k-points, spin-polarised): 39 s on 16 vCPUs (Intel Xeon).", "r²SCAN+U+rVV10 single point (20 atoms, 108 k-points, spin-polarised): 59 s on 16 vCPUs (Intel Xeon).", "Together these used 26 vCPU-minutes."]}}